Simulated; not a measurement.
{"series": "Loss of MeCp from Co(MeCp)Z (Z neutral) as a radical, in the gas", "what_changes": "the ligand Z, which stays", "about": "These values are gathered from the members' own records, and the series may have further members that aren't given here. A pair of members is compared in the methods that have both. The methods disagree on it if two put it in opposite orders, each by more than any stated margin, and it's otherwise too close to tell if one is within that margin. Signs are counted likewise. A percentage is null where the mean size is within the margin. Agreement between methods doesn't show that they're right.", "quantities": [{"quantity": "the reaction's enthalpy at 298 K, in kJ/mol", "methods_and_checks": ["Single points, in Gaussian bases, on PBE0-D3(BJ) structures, with shared vibrational and spin–orbit terms. CCSD(T) is in a triple-zeta basis, with MP2's correction to quadruple zeta. A member may never have been made. The check that follows covers only the members that are marked as within it. On 30 measured transition metals' bond enthalpies (nearly all to F, Cl or methyl, and none of them to Zr or Hf), ωB97M-V is off by a mean of 18 kJ/mol (4.8%), and passes the marks that were set beforehand."], "members": [{"member": "Co(MeCp)(cod) (Z = cod, 1,5-cyclooctadiene)", "note": "ωB97M-V's reaction energy is 57 kJ/mol below CCSD(T)'s 454 (both electronic), so the main value is unsure. In ωB97M-V, Co(cod) is a mixture of spins (⟨S²⟩ is 1.05, against 0.75 for a pure doublet), and its energy isn't corrected for that. The DFT code warned of Co(cod) in CCSD(T) (reference not lowest), so that method's value is less sure. Its own record has more doubts.", "ωB97M-V": 376.4, "PBE0-D3(BJ)": 358.8, "r²SCAN-D4": 388.9, "ωB97M(2)": 522.4, "CCSD(T)": 433.7}, {"member": "Co(MeCp)(chd) (Z = chd, 1,3-cyclohexadiene)", "note": "ωB97M-V's reaction energy is 93 kJ/mol below CCSD(T)'s 516 (both electronic), so the main value is unsure. The methods disagree on the spin of Co(chd): the broken-symmetry doublet (a mixture of spins, with ⟨S²⟩ = 1.09 in ωB97M-V) is lower in ωB97M(2). Every value is for the quartet. CCSD(T) is unsure for Co(MeCp)(chd), whose T1 diagnostic is 0.041. CCSD(T) is unsure for Co(chd), whose T1 diagnostic is 0.069. Its own record has more doubts.", "ωB97M-V": 406.7, "PBE0-D3(BJ)": 386.1, "r²SCAN-D4": 435.2, "ωB97M(2)": 626.3, "CCSD(T)": 499.4}, {"member": "Co(MeCp)(C4H6) (Z = C4H6, butadiene)", "note": "ωB97M-V's reaction energy is 97 kJ/mol below CCSD(T)'s 491 (both electronic), so the main value is unsure. The methods disagree on the spin of Co(C4H6): the broken-symmetry doublet (a mixture of spins, with ⟨S²⟩ = 1.08 in ωB97M-V) is lower in ωB97M(2). Every value is for the quartet. CCSD(T) is unsure for Co(MeCp)(C4H6), whose T1 diagnostic is 0.044. CCSD(T) is unsure for Co(C4H6), whose T1 diagnostic is 0.067. Its own record has more doubts.", "ωB97M-V": 376.5, "PBE0-D3(BJ)": 355.9, "r²SCAN-D4": 408.1, "ωB97M(2)": 596.9, "CCSD(T)": 473.8}], "agreement": {"margin": 4.0, "all methods": {"on_each_member's_sign": {"agree": 3, "disagree": 0}, "on_each_pair's_order": {"agree": 2, "disagree": 0, "too_close_to_tell": 1}}, "PBE0-D3(BJ) against ωB97M-V": {"on_each_member's_sign": {"agree": 3, "disagree": 0}, "on_each_pair's_order": {"agree": 2, "disagree": 0, "too_close_to_tell": 1}, "mean_difference": -19.6, "mean_absolute_difference_as_percent_of_the_mean_size": 5.1, "mean_absolute_difference_in_changes_between_members_as_percent_of_their_mean_size": 9.9}, "r²SCAN-D4 against ωB97M-V": {"on_each_member's_sign": {"agree": 3, "disagree": 0}, "on_each_pair's_order": {"agree": 2, "disagree": 0, "too_close_to_tell": 1}, "mean_difference": 24.2, "mean_absolute_difference_as_percent_of_the_mean_size": 6.3, "mean_absolute_difference_in_changes_between_members_as_percent_of_their_mean_size": 63.0}, "ωB97M(2) against ωB97M-V": {"on_each_member's_sign": {"agree": 3, "disagree": 0}, "on_each_pair's_order": {"agree": 2, "disagree": 0, "too_close_to_tell": 1}, "mean_difference": 195.0, "mean_absolute_difference_as_percent_of_the_mean_size": 50.5, "mean_absolute_difference_in_changes_between_members_as_percent_of_their_mean_size": 245.5}, "CCSD(T) against ωB97M-V": {"on_each_member's_sign": {"agree": 3, "disagree": 0}, "on_each_pair's_order": {"agree": 2, "disagree": 0, "too_close_to_tell": 1}, "mean_difference": 82.4, "mean_absolute_difference_as_percent_of_the_mean_size": 21.3, "mean_absolute_difference_in_changes_between_members_as_percent_of_their_mean_size": 132.0}}}]}